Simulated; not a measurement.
{"formula": "ZrV2Al5", "space_group": "I4/mmm", "property": "relaxed structure and formation energy", "method": {"name": "r²SCAN", "program": "dft", "known_error": "On magnetic metals in our tests, it missed measured formation enthalpies by 0.08 eV per atom and volumes by 2% on average. Its competing phases and elements may have used any of our builds. Put on one zero, their energies agreed within 0.13 meV per atom in nine of ten, but about one magnetic run in fifty ended in another state."}, "notes": ["A learned potential took the relaxation's first steps, and DFT finished it. No distortion of lower symmetry was looked for, except any that an order of spins or orbitals brings, so the crystal may be unstable against one.", "The hull is built from a list of measured and predicted phases of these elements, in the same method. Most of those were relaxed by a learned potential and then loosely by DFT, which in a few left the potential's cell as it was.", "In our tests the cohesive energies of 22 transition metals missed by 0.4 eV per atom on average, and a compound carries its elements' errors in proportion.", "The states at the Fermi level are averaged over about 0.1 eV.", "A label such as Al1 counts that element's sites, in the structure's order.", "The formation energy is relative to ω-Zr (lower in r²SCAN than its usual form), bcc V and fcc Al.", "Our list of phases has no other structure of this formula, so none was compared."], "caution": "Some of these results are doubtful; see the notes after them.", "structure": {"cell": {"a": 3.931, "c": 16.265}, "sites": [["Zr", "2a", 0, 0, 0], ["V", "4e", 0, 0, 0.2458], ["Al", "2b", 0, 0, 0.5], ["Al", "8g", 0, 0.5, 0.1336]], "relaxed_in": "r²SCAN", "before_relaxation": {"source": "a calculated one from the Alexandria database", "space_group": "I4/mmm", "cell": {"a": 3.943, "c": 16.306}, "sites": [["Zr", "2a", 0, 0, 0], ["V", "4e", 0, 0, 0.2458], ["Al", "2b", 0, 0, 0.5], ["Al", "8g", 0, 0.5, 0.1346]]}}, "values": {"formation_energy_eV_per_atom": -0.4, "energy_above_hull_meV_per_atom": 51, "cohesive_energy_eV_per_atom": 4.52, "band_gap_eV": 0.0, "states_at_fermi_level_per_eV_per_atom": 0.57, "unenhanced_sommerfeld_coefficient_mJ_per_K2_per_mol_of_atoms": 1.35, "density_g_per_cm3": 4.33, "volume_Å3_per_atom": 15.71, "magnetic_order": "antiferromagnetic", "kind_of_order_is_decided_in_this_method": true, "net_moment_μB_per_formula_unit": 0.0, "dimensions_of_bonding": 3, "is_polar": false, "nearest_neighbours_Å": {"V–Al": 2.68, "Zr–Al": 2.78}, "neighbours": {"Zr": "12 Al (4 at 2.78 and 8 at 2.93 Å) [cuboctahedron]", "V": "8 Al (4 at 2.68 and 4 at 2.78 Å) and 4 V at 2.78 Å [cuboctahedron]", "Al1": "4 Zr at 2.78 Å and 8 Al at 2.93 Å [cuboctahedron]", "Al2": "4 V (2 at 2.68 and 2 at 2.78 Å), 6 Al (4 at 2.78 and 2 at 2.93 Å) and 2 Zr at 2.93 Å [cuboctahedron]"}, "shortest_distances_of_other_pairs_Å": {"Zr–Zr": 3.93, "Zr–V": 4.0}, "lowest_mixture_of_other_formulas": [{"formula": "ZrV2Al4", "space_group": "I4/mmm", "share_of_atoms": 0.656, "formation_energy_eV_per_atom": -0.471, "structure_is_by_analogy": true}, {"formula": "VAl3", "space_group": "I4/mmm", "share_of_atoms": 0.25, "formation_energy_eV_per_atom": -0.336, "structure_is_from": "the Materials Project"}, {"formula": "ZrAl2", "space_group": "P6_3/mmc", "share_of_atoms": 0.094, "formation_energy_eV_per_atom": -0.607, "structure_is_from": "the Materials Project"}], "energy_above_that_mixture_meV_per_atom": 51}, "notes_on_the_results": {"notes": ["Only some starts reach its moments, and DFT often gives such a metal moments that the real one lacks, so this one's may not be real."]}, "run_times": {"relaxation_and_ground_state": ["The learned potential PET-OMat, first guess at the structure, which DFT may not use (8 atoms): 7 s on 4 vCPUs (Intel Xeon).", "r²SCAN single point, 13 runs (8 atoms): from 5 s (243 k-points, light settings) to 39 s (784 k-points, spin-polarised) on 4 vCPUs (AMD EPYC), summing to 2.3 min.", "r²SCAN single point, 7 runs (16 atoms, spin-polarised): from 8 s (196 k-points, light settings) to 18 s (288 k-points, light settings) on 16 vCPUs, summing to 92 s.", "r²SCAN relaxation, 6 runs (spin-polarised): from 9 s (8 atoms, 400 k-points, 5 steps) to 25 s (16 atoms, 392 k-points, 6 steps) on 16 vCPUs (AMD EPYC), summing to 84 s.", "r²SCAN single point with band energies (8 atoms, 784 k-points, bands at 157 k-points, spin-polarised): 18 s on 16 vCPUs (AMD EPYC).", "Together these used 61 vCPU-minutes."]}}